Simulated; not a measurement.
{"property": "formation energy and charge levels of a defect in a 2D semiconductor or insulator", "host": "monolayer MoTe₂ (2H)", "formula": "MoTe2", "defect": "Ti on a site of Mo beside an adatom of H", "symbol": "Ti_Mo–H_ad", "series": ["Atoms on a site of Mo, beside an adatom of H, in monolayer MoTe₂, with what is put in changing", "Monolayers with Ti on the site of a cation beside H as an adatom, with the host changing"], "method": "Plane-wave PAW DFT in our DFT code, on a free-standing monolayer that repeats only in its plane, with no symmetry and no vibrations. r²SCAN+rVV10 made 105 rough relaxations in a cell of 36 sites at one k-point, from different sites, remade bonds, random moves and net spins, and from the lowest neutral shapes among 120 relaxations in the learned potential PET-MAD and in another. r²SCAN+rVV10 relaxed the lowest few at each charge in the main cell of 108 sites at Γ, and HSE06, which has no dispersion here, relaxed the lowest few of those, and each charge's shape at the next. r²SCAN+rVV10 also tried HSE06's lowest. rev-vdW-DF2 relaxed only r²SCAN+rVV10's lowest, or failing that HSE06's. Each of these three functionals has its own lattice, which is held. Forces were brought under 0.025 eV/Å. The charges from −2 to +2 were tried. The screened hybrid is a single point on HSE06's structure. It is r²SCAN with a share of exact exchange that follows the sheet's calculated screening, from 5% at short range to 100% at long range. Spin–orbit coupling is only in the values that name it, which are single points with any moment along the normal. Each listed charge's lowest state in the main cell was tested by our DFT code's search for lower electronic states. A charged cell is corrected to a lone defect by our own form of the dielectric-slab correction (after Komsa and others, Phys. Rev. X 4, 031044), with r²SCAN+rVV10's static polarisabilities and the far atoms' potentials.", "lab_check_and_known_error": "This kind missed its lab check for levels, sites and ionisation energies, and passed it for the type of doping. The levels were measured by tunnelling in Mo and W dichalcogenides on substrates, while these sheets are free, and are themselves uncertain by 0.1 to 0.35 eV. With spin–orbit shifts added, HSE06's one-electron levels missed 21 measured depths by 0.30 eV on average (14% of the gap, against a mark of 10%), mostly by being shallower, and ordered 87% of clearly different pairs rightly. Its charge transition levels missed 12 by 0.29 eV (15%), the screened hybrid's by 0.27 (14%), and both ordered only 55% rightly. HSE06 had the measured type of doping in 24 of 26 cases, and the site, shape or spin in 10 of 14, some of them measured on thicker crystals, and two hosts' ionisation energies missed by 3% on average. Before doubtful measurements were set aside those were 25 of 29, 10 of 15 and, for three hosts, 6%. No formation energy was checked against a measurement. In r²SCAN+rVV10, and mostly in Mo and W dichalcogenides, a cell about twice as large moved formation energies and levels by 0.02 eV on average (under 1% of the mean energy or gap), though a shallow carrier's can move by 0.2. In that functional VASP repeated 49 formation energies to 0.02 eV on average (0.7% of their mean size), and 99 levels to under 0.01 eV (0.3% of the gap). In 59 cases from across this kind, a search with three times the starts found an HSE06 state that was over 0.1 eV lower (4% of a typical gap) at 10 of 195 charges, by up to 0.85 eV, though at none in a Mo or W dichalcogenide.", "definitions": "A defect counts as named while its guests stay near their sites and no other atom leaves its own by most of a bond. Other defects of the same atoms, such as swaps, weren't searched in full. Charge transition levels are thermodynamic, between the lowest shapes and spins found at each charge, and include the weakly screened energy of charging a sheet in vacuum. Of the band gaps, only the screened hybrid's and G₀W₀'s have that energy too, so a level just beyond another method's edge (a negative depth) can be inside a free sheet's gap. The screened hybrid's depths can be a few tenths of an eV too large, as its gap is mostly wider than G₀W₀'s and lacks spin–orbit coupling. A substrate or a dielectric would narrow the gap, and make donors and acceptors shallower. A carrier spreads over the cell if its mean weight on the outer half of the atoms is over 60% of that on all. A charge that is only such a carrier isn't counted, and a method that doesn't hold a charge has no value for its levels. A defect that is positive at mid-gap acts as a donor, and one that is negative as an acceptor, while a neutral one may still be a deep trap. There two charges are given where a level lies within 0.1 eV, and a neutral defect's spread carrier counts as given up. The screening length is 2π times the in-plane polarisability. One-electron levels are Kohn–Sham eigenvalues above that method's valence band, aligned by the far atoms with no charge correction. They're among the ten bands on either side of the last filled one, less those that spread over the cell. Without spin or spin–orbit coupling each holds two electrons. HSE06's solid reservoirs have r²SCAN+rVV10's cells, which are scaled to its own minimum unless they hold layers, chains or molecules. In a limit that is rich in one of the host's elements, the monolayer sets the other's, and no further compound is considered. A method in which the monolayer is unstable against its elements has no such limits. Heights count from the bent sheet, and nearest atoms are in Å from the defect's middle, with z along the normal. Moments are Hirshfeld's. A small v is a vacancy.", "notes": ["In HSE06 and r²SCAN+rVV10 neutral Ti_Mo–H_ad is metastable, since the same atoms are lower as another defect, which is described at the end. No barrier between them was calculated, and no other neutral value is of that form.", "Ti_Mo–H_ad(+1) has another spin within 0.05 eV in HSE06, so its spin is undecided.", "Ti_Mo–H_ad(+1) has opposed moments in HSE06, which favours them, so it may be a broken-symmetry stand-in for the true spin state. Its largest moment is 0.4 μB there, and 0.2 in r²SCAN+rVV10.", "In r²SCAN+rVV10 the level to the charge +2 lies well inside the valence band, and isn't listed.", "In r²SCAN+rVV10 the level to the charge -2 lies well inside the conduction band, and isn't listed."], "host_values": {"lattice_constants_Å": {"HSE06": [3.512], "r²SCAN+rVV10": [3.54], "rev-vdW-DF2": [3.538]}, "bonds_in_HSE06_Å": {"Mo–Te": [2.7]}, "band_gap_eV": {"HSE06": 1.57, "screened hybrid": 1.9, "r²SCAN+rVV10": 1.17, "rev-vdW-DF2": 1.11, "r²SCAN+rVV10 with spin–orbit coupling": 1.04, "G₀W₀ from r²SCAN, on HSE06's structure": 1.67}, "valence_band_from_the_vacuum_eV": {"HSE06": -5.22, "screened hybrid": -5.4, "r²SCAN+rVV10": -5.08, "rev-vdW-DF2": -5.08, "r²SCAN+rVV10 with spin–orbit coupling": -4.95}, "static_screening_length_in_r²SCAN+rVV10_Å": 67.6, "carriers_trapped_by_the_perfect_sheet": {"about": "In the same cells and methods, the sheet with no defect was searched for a pair of holes or of electrons that traps itself, from joined atoms and broken bonds, and in HSE06 for a single carrier, from a few distortions. A positive depth means that they are lower trapped than in the band, and a negative one that the state is metastable. No barrier to trapping was calculated, and none of this was checked against a measurement.", "states": [{"carriers": "an electron", "structure_in_HSE06": "No bond is made or broken. The largest moment is 0.78 μB, on Mo.", "transition": "(0/-1)", "below_the_conduction_band_eV": {"HSE06": -0.06, "screened hybrid": 0.02}}, {"carriers": "two electrons", "structure_in_HSE06": "No bond is made or broken. The largest moment is 0.80 μB, on Mo.", "transition": "(0/-2)", "below_the_conduction_band_eV": {"HSE06": -0.33, "screened hybrid": -0.24}}]}, "formation_energy_eV_per_formula_unit": {"HSE06": -1.0, "r²SCAN+rVV10": -0.66, "rev-vdW-DF2": -0.53}}, "formation_energy_when_neutral_eV": {"caution": "Some of these results are doubtful; see the notes after them.", "from hcp Ti, H₂ gas and bcc Mo": {"HSE06": -0.03, "r²SCAN+rVV10": -0.14, "rev-vdW-DF2": 0.0}, "on the two limits": "They are lower bounds, since a guest's own compounds with the host's elements may form first, which can raise them by several eV.", "Mo-rich, with Ti from hcp Ti and H from H₂ gas": {"HSE06": -0.03, "r²SCAN+rVV10": -0.14, "rev-vdW-DF2": 0.0}, "Te-rich, with Ti from hcp Ti and H from H₂ gas": {"HSE06": -1.03, "r²SCAN+rVV10": -0.8, "rev-vdW-DF2": -0.53}, "notes_on_the_results": {"caution": ["At the charge 0 the same atoms were 0.9 eV lower as another defect, in HSE06, which isn't counted."]}}, "energy_to_part_it_into_its_two_neutral_defects_eV": {"HSE06": 1.08, "r²SCAN+rVV10": 1.08, "rev-vdW-DF2": 1.15}, "charge_with_the_Fermi_level_at_mid_gap": {"HSE06": "-1", "screened hybrid": "-1", "r²SCAN+rVV10": "-1", "rev-vdW-DF2": "-1"}, "charges_stable_within_the_gap": {"HSE06": [0, -1], "screened hybrid": [1, 0, -1]}, "charge_transition_levels": [{"transition": "(+1/0)", "caution": "Some of these results are doubtful; see the notes after them.", "from_the_vacuum_eV": {"HSE06": -5.28, "screened hybrid": -5.23, "r²SCAN+rVV10": -5.23, "rev-vdW-DF2": -5.25, "r²SCAN+rVV10 with spin–orbit coupling": -5.14}, "above_the_valence_band_eV": {"HSE06": -0.06, "screened hybrid": 0.17, "r²SCAN+rVV10": -0.15, "rev-vdW-DF2": -0.17, "r²SCAN+rVV10 with spin–orbit coupling": -0.19}, "below_the_conduction_band_eV": {"HSE06": 1.63, "screened hybrid": 1.74, "r²SCAN+rVV10": 1.33, "rev-vdW-DF2": 1.27, "r²SCAN+rVV10 with spin–orbit coupling": 1.23}, "notes_on_the_results": {"caution": ["At the charge 0 the same atoms were 0.9 eV lower as another defect, in HSE06, which isn't counted."]}}, {"transition": "(0/-1)", "caution": "Some of these results are doubtful; see the notes after them.", "from_the_vacuum_eV": {"HSE06": -4.57, "screened hybrid": -4.57, "r²SCAN+rVV10": -4.6, "rev-vdW-DF2": -4.65, "r²SCAN+rVV10 with spin–orbit coupling": -4.56}, "above_the_valence_band_eV": {"HSE06": 0.64, "screened hybrid": 0.83, "r²SCAN+rVV10": 0.47, "rev-vdW-DF2": 0.43, "r²SCAN+rVV10 with spin–orbit coupling": 0.38}, "below_the_conduction_band_eV": {"HSE06": 0.93, "screened hybrid": 1.07, "r²SCAN+rVV10": 0.7, "rev-vdW-DF2": 0.68, "r²SCAN+rVV10 with spin–orbit coupling": 0.65}, "notes_on_the_results": {"caution": ["At the charge 0 the same atoms were 0.9 eV lower as another defect, in HSE06, which isn't counted. At the charge -1 the same atoms were 0.9 eV lower as another defect, in r²SCAN+rVV10's rough search, which isn't counted."]}}], "agreement_of_the_methods": "HSE06, r²SCAN+rVV10 and rev-vdW-DF2 all put the formation energy from the elements within 0.15 eV of zero. HSE06, screened hybrid, r²SCAN+rVV10 and rev-vdW-DF2 agree on its charge at mid-gap. From the vacuum, the 4 functionals' (+1/0) levels span 0.05 eV, or 3% of HSE06's gap. From the vacuum, the 4 functionals' (0/-1) levels span 0.08 eV, or 5% of HSE06's gap.", "states": [{"charge": 1, "method": "HSE06", "net_spin_μB": 0, "structure": "One Ti lies 0.08 Å sideways from a site of Mo, with 1 H at 1.84 Å, 6 Te at 2.71 (×2), 2.77, 2.79, 2.81 and 2.83 Å and 6 Mo at 3.51 (×2), 3.59 (×2) and 3.69 (×2) Å. One H lies 1.83 Å along the normal and 0.44 Å sideways from a site of Mo, with 1 Ti at 1.84 Å and 1 Te at 1.98 Å. The Ti and the H are 1.83 Å apart.", "largest_moments_μB": ["Mo -0.40", "Mo 0.40", "Mo 0.26", "Mo -0.24", "Mo -0.14", "Mo 0.14", "Mo -0.12"], "Bader_charges_e": ["Ti +1.43", "H -0.25"], "one_electron_levels_in_the_gap_eV": {"HSE06": ["0.46: up, empty, 63% on Mo, 27% on Te, 10% on Ti", "1.46: up, empty, 75% on Mo, 23% on Te", "0.48: down, empty, 62% on Mo, 27% on Te, 10% on Ti", "1.47: down, empty, 75% on Mo, 23% on Te"], "r²SCAN+rVV10 with spin–orbit coupling": ["0.08 (×2): empty"]}, "charge_correction_eV": 0.63, "nearest_atoms": ["Ti -0.16 -0.07 0.06", "H 0.16 0.07 1.86", "Te 1.68 -1.21 1.88", "Te -0.23 2.08 1.86", "Te -2.07 -1.17 1.78", "Te -2.01 -1.14 -1.72", "Te -0.23 1.95 -1.74", "Te 1.56 -1.13 -1.74", "Mo 3.34 -0.11 0.06", "Mo 1.55 2.99 0.05", "Mo 1.58 -3.21 0.04", "Mo -2.01 3.02 0.03", "Mo -2.06 -3.24 0.02", "Mo -3.86 -0.13 0.02", "Te 3.30 1.94 1.83"], "next_states_found": [{"higher_by_eV": {"HSE06": 0.0}, "net_spin_μB": 2, "structure": "One Ti lies 0.07 Å sideways from a site of Mo, with 1 H at 1.84 Å, 6 Te at 2.71 (×2), 2.77, 2.79, 2.81 and 2.84 Å and 6 Mo at 3.52 (×2), 3.60 (×2) and 3.68 (×2) Å. One H lies 1.83 Å along the normal and 0.44 Å sideways from a site of Mo, with 1 Ti at 1.84 Å and 1 Te at 1.96 Å. The Ti and the H are 1.84 Å apart."}, {"higher_by_eV": {"HSE06": 0.05}, "net_spin_μB": 0, "structure": "One Ti lies 0.06 Å along the normal and 0.10 Å sideways from a site of Mo, with 1 H at 1.83 Å, 6 Te at 2.69, 2.77 (×2) and 2.80 (×3) Å and 6 Mo at 3.42 (×2), 3.58 (×2) and 3.73 (×2) Å. One H lies 1.87 Å along the normal and 0.32 Å sideways from a site of Mo, with 1 Ti at 1.83 Å and 1 Te at 1.90 Å. The Ti and the H are 1.82 Å apart."}]}, {"charge": 0, "method": "HSE06", "net_spin_μB": 1, "structure": "One Ti lies 0.06 Å sideways from a site of Mo, with 1 H at 1.84 Å, 6 Te at 2.70, 2.75 (×2), 2.79 (×2) and 2.84 Å and 6 Mo at 3.49 (×2), 3.58 (×2) and 3.68 (×2) Å. One H lies 1.85 Å along the normal and 0.35 Å sideways from a site of Mo, with 1 Ti at 1.84 Å and 1 Te at 1.88 Å. The Ti and the H are 1.84 Å apart.", "largest_moments_μB": ["Mo 0.44", "Mo 0.41", "Mo 0.13", "Mo 0.12", "Mo 0.09", "Mo -0.08", "Mo -0.07"], "Bader_charges_e": ["Ti +1.42", "H -0.27"], "one_electron_levels_in_the_gap_eV": {"HSE06": ["1.41: up, empty, 72% on Mo, 25% on Te", "0.68: down, empty, 60% on Mo, 28% on Te, 10% on Ti"], "r²SCAN+rVV10 with spin–orbit coupling": ["0.19: empty"]}, "nearest_atoms": ["Ti 0.02 -0.14 0.07", "H -0.02 0.14 1.89", "Te 0.03 2.02 1.91", "Te -1.83 -1.28 1.81", "Te 1.88 -1.28 1.81", "Te 1.81 -1.23 -1.72", "Te -1.75 -1.23 -1.72", "Te 0.03 1.85 -1.75", "Mo 1.81 2.85 0.06", "Mo -1.75 2.86 0.06", "Mo 3.60 -0.18 0.04", "Mo -3.55 -0.19 0.04", "Mo 1.88 -3.31 0.02", "Mo -1.83 -3.32 0.02", "Te -3.51 1.83 1.83", "Te 3.57 1.83 1.83"], "next_states_found": [{"higher_by_eV": {"HSE06": 0.12}, "net_spin_μB": 1, "structure": "One Ti lies 0.07 Å sideways from a site of Mo, with 6 Te at 2.71 (×2), 2.72 and 2.74 (×3) Å and 6 Mo at 3.49, 3.54 (×2), 3.61, 3.66 and 3.70 Å. One H lies 0.02 Å beyond the sheet's outer plane of atoms, in line with a site of Mo along the normal, with 1 Mo at 1.72 Å. The Ti and the H are 4.02 Å apart."}]}, {"charge": -1, "method": "HSE06", "net_spin_μB": 0, "structure": "One Ti lies on a site of Mo, with 1 H at 1.84 Å, 6 Te at 2.72 (×2), 2.74, 2.76 and 2.81 (×2) Å and 6 Mo at 3.56 (×4) and 3.59 (×2) Å. One H lies 1.83 Å along the normal and 0.37 Å sideways from a site of Mo, with 1 Ti at 1.84 Å and 2 Te at 2.03 Å. The Ti and the H are 1.84 Å apart.", "Bader_charges_e": ["Ti +1.42", "H -0.25"], "one_electron_levels_in_the_gap_eV": {"HSE06": ["0.17 (×2): filled, 66% on Mo, 26% on Te, 8% on Ti"], "r²SCAN+rVV10 with spin–orbit coupling": ["0.14 (×2): filled"]}, "charge_correction_eV": 0.65, "nearest_atoms": ["Ti 0.00 0.17 0.06", "H 0.00 -0.17 1.87", "Te 1.90 -0.89 1.85", "Te -1.90 -0.89 1.85", "Te 0.00 2.31 1.81", "Te 0.00 2.24 -1.73", "Te -1.78 -0.83 -1.74", "Te 1.77 -0.84 -1.74", "Mo 1.80 -2.89 0.05", "Mo -1.80 -2.89 0.05", "Mo 3.56 0.20 0.04", "Mo -3.57 0.20 0.04", "Mo -1.79 3.29 0.03", "Mo 1.78 3.29 0.03", "Te 0.00 -3.87 1.81"], "next_states_found": [{"higher_by_eV": {"HSE06": 0.18}, "net_spin_μB": 0, "structure": "One Ti lies on a site of Mo, with 6 Te at 2.69 and 2.73 (×5) Å and 6 Mo at 3.54 (×2), 3.57 and 3.60 (×3) Å. One H lies 0.02 Å beyond the sheet's outer plane of atoms, in line with a site of Mo along the normal, with 1 Mo at 1.73 Å. The Ti and the H are 3.94 Å apart."}]}], "lowest_neutral_shapes_of_the_search": [{"method": "r²SCAN+rVV10, roughly, in the small cell", "above_the_lowest_eV": 0.0, "net_spin_μB": 1, "structure": "One Ti lies 0.07 Å sideways from a site of Mo, with 1 H at 1.84 Å, 6 Te at 2.71, 2.76 (×2), 2.78, 2.81 and 2.84 Å and 6 Mo at 3.50, 3.52, 3.58, 3.61, 3.65 and 3.70 Å. One H lies 1.83 Å along the normal and 0.41 Å sideways from a site of Mo, with 1 Ti at 1.84 Å and 1 Te at 1.97 Å. The Ti and the H are 1.84 Å apart."}, {"method": "r²SCAN+rVV10, roughly, in the small cell", "above_the_lowest_eV": 0.1, "net_spin_μB": 1, "structure": "One Ti lies 0.07 Å sideways from a site of Mo, with 6 Te at 2.71 (×2), 2.73 and 2.75 (×3) Å and 6 Mo at 3.51, 3.55 (×2), 3.62 and 3.69 (×2) Å. One H lies 0.01 Å beyond the sheet's outer plane of atoms, in line with a site of Mo along the normal, with 1 Mo at 1.72 Å. The Ti and the H are 4.07 Å apart."}, {"method": "r²SCAN+rVV10, roughly, in the small cell", "above_the_lowest_eV": 0.18, "net_spin_μB": 1, "structure": "One Ti lies 0.20 Å sideways from a site of Mo, with 6 Te at 2.69 (×2), 2.73 (×3) and 2.81 Å and 4 Mo at 3.38, 3.47, 3.49 and 3.68 Å. One H lies 1.43 Å beyond the sheet's outer plane of atoms, leaning from its nearest atom, with 1 Te at 1.69 Å. The Ti and the H are 4.10 Å apart."}], "the_same_neutral_atoms_as_another_defect": {"lower_by_eV": {"HSE06": 0.95, "r²SCAN+rVV10": 0.92}, "method": "HSE06", "net_spin_μB": 1, "structure": "One Ti lies 0.07 Å sideways from a site of Mo, with 1 H at 2.14 Å, 6 Te at 2.71 (×2), 2.74 (×2) and 2.76 (×2) Å and 6 Mo at 3.45, 3.48, 3.52, 3.58, 3.66 and 3.68 Å. One H lies in the sheet's middle plane, in a hollow, with 2 Mo at 1.93 Å and 1 Ti at 2.14 Å. The Ti and the H are 2.14 Å apart."}, "run_times": ["r²SCAN+rVV10 single point in our DFT code (36 atoms): 14 s on 4 vCPUs (AMD EPYC).", "r²SCAN+rVV10 rough relaxations of the search, up to eight in turn, in our DFT code, 18 runs (37 atoms): 57 to 3,634 s each on 4 vCPUs (AMD EPYC, Intel Xeon).", "relaxations with a learned potential, and not DFT (37 atoms): 11 s on one shared H100.", "relaxations with the learned potential PET-MAD, and not DFT (37 atoms): 86 s on 16 vCPUs (AMD EPYC).", "r²SCAN+rVV10 single point in our DFT code, 5 runs (108 to 109 atoms): 46 to 307 s each on 16 vCPUs (AMD EPYC, AMD EPYC 9755, Intel Xeon).", "r²SCAN+rVV10 relaxation in our DFT code, 22 runs (109 atoms): 105 to 1,934 s each on 16 vCPUs (AMD EPYC, Intel Xeon).", "HSE06 single point in our DFT code (108 atoms): 408 s on 16 vCPUs (AMD EPYC).", "HSE06 relaxation in our DFT code, 12 runs (109 atoms): 16 to 62 s each on one H100.", "r²SCAN+rVV10 search for a lower electronic state in our DFT code, 4 runs (109 atoms): 792 to 1,512 s each on 16 vCPUs (AMD EPYC, Intel Xeon).", "HSE06 search for a lower electronic state in our DFT code, 5 runs (109 atoms): 85 to 145 s each on one H100.", "screened hybrid single point in our DFT code (108 atoms): 43 s on one H200.", "screened hybrid single point with a search for a lower electronic state in our DFT code, 3 runs (109 atoms): 63 to 192 s each on one H100.", "rev-vdW-DF2 single point in our DFT code (108 atoms): 52 s on 16 vCPUs (AMD EPYC).", "rev-vdW-DF2 relaxation with a search for a lower electronic state in our DFT code, 3 runs (109 atoms): 226 to 1,021 s each on 16 vCPUs (AMD EPYC, Intel Xeon).", "r²SCAN+rVV10 spin–orbit single point in our DFT code (108 atoms): 17 s on one H100.", "r²SCAN+rVV10 spin–orbit single point with a search for a lower electronic state in our DFT code, 3 runs (109 atoms): 28 to 111 s each on one H100."]}